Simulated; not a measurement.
{"formula": "TlPbI3", "space_group": "Cmcm", "property": "an insulator's quasiparticle gap, as photoemission measures it", "method": {"name": "a repeat of G₀W₀, starting from the crystal as relaxed in r²SCAN+rVV10", "program": "VASP 6.6.1", "settings": {"start": "r²SCAN"}, "as_run": ["G₀W₀ was repeated only on a coarser k-mesh and with the smaller bases, with no estimate of the repeat's own error. The corrections for finer meshes and for the largest basis are our DFT code's in both results, and are unchecked."], "by_quantity": ["band gap, least direct gap: G₀W₀ from r²SCAN"], "the_first_calculation_in_general": "One step of many-body perturbation theory corrects a starting functional's band edges for screened exchange and correlation. Excitons, phonons and spin–orbit coupling, which usually lower absorption edges, are left out. Started from r²SCAN it averaged 0.1 eV above 24 simple solids' measured gaps, and started from HSE06 0.3, scattering by 0.2. From r²SCAN, shallow filled d levels left gaps too narrow, by 1.4 eV in CuCl and 0.5 in ZnO, probably partly because our basis is incomplete. Our DFT code calculates the quasiparticle levels. Our own scripts extrapolate them in plane waves and k-points, interpolate the corrections onto the crystal's denser bands, and for heavy atoms may estimate spin–orbit coupling from its effect in r²SCAN."}, "notes": ["VASP repeated G₀W₀ from r²SCAN on the ground state's structure, with its own PAW files, on 4 k-points. VASP also repeated the runs that extrapolate the basis, up to a cutoff of 165 eV in the screening, on a coarse mesh. The corrections for finer meshes and higher cutoffs are our DFT code's."], "caution": "Some of these results are doubtful; see the notes after them.", "values": {"band_gap_by_G₀W₀_from_r²SCAN_in_eV": 3.39, "least_direct_gap_by_G₀W₀_from_r²SCAN_in_eV": 3.39, "excess_of_the_least_direct_gap_over_the_band_gap_by_G₀W₀_from_r²SCAN_in_eV": 0}, "structure": {"cell": {"a": 4.617, "b": 14.915, "c": 11.796}, "sites": [["Tl", "4c", 0, 0.2473, 0.25], ["Pb", "4a", 0, 0, 0], ["I", "4c", 0, 0.919, 0.25], ["I", "8f", 0, 0.356, 0.5583]], "relaxed_in": "r²SCAN+rVV10", "starting_structure": "a measured one from the Crystallography Open Database"}, "notes_on_the_results": {"notes": ["Band gap by G₀W₀: 3.39 eV with VASP's runs in place of those of our DFT code, against 3.36 from our DFT code alone.", "G₀W₀ was repeated only on a coarser k-mesh and with the smaller bases, with no estimate of the repeat's own error. The corrections for finer meshes and for the largest basis are our DFT code's in both results, and are unchecked."]}, "run_times": {"this_calculation": ["VASP, G₀W₀@r²SCAN quasiparticle energies with their ground state, 2 runs (10 atoms, 4 k-points): 28 min (1,040 bands, 100 eV screening cutoff) and 29 min (1,104 bands, 105 eV screening cutoff) on 16 vCPUs (AMD EPYC).", "VASP, G₀W₀@r²SCAN quasiparticle energies with their ground state (10 atoms, 4 k-points, 2,100 bands, 165 eV screening cutoff): 41 min on 60 vCPUs (Intel Xeon).", "Together these used 56 vCPU-hours."]}}